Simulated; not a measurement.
{"formula": "BaSnO3", "space_group": "Pm-3m", "property": "dielectric response", "method": {"name": "r²SCAN perturbation theory, at 0 K", "program": "dft", "known_error": "In our tests against measurements, in r²SCAN, electronic permittivities of main-group and closed-shell compounds were typically 4% too high (65 crystals), and static ones under 20 were 4% off (85, mostly measured at room temperature)."}, "notes": ["The indices and the reflectance, at normal incidence, hold well below the gap and above the vibrations, and the polarisability is by Clausius and Mossotti's relation.", "Tensors have x along a and y in the plane of a and b, and a Born tensor is that of the atom at its site's listed position, with a row for each direction of the field.", "The listed frequencies are harmonic, at Γ and transverse, with each degenerate set given once. Stability away from Γ wasn't calculated.", "The values leave out spin–orbit coupling.", "The remaining notes are on the crystal's structure and ground state.", "The gap of an oxide of Zn, Cd, In or tetravalent Sn in r²SCAN is often half the real one."], "values": {"static_permittivity": 18.3, "electronic_permittivity": 4.35, "ionic_permittivity": 14.0, "refractive_index": 2.09, "principal_refractive_indices": [2.085, 2.085, 2.085], "birefringence": 0.0, "reflectance_below_the_gap": 0.124, "electronic_polarisability_Å3_per_formula_unit": 8.88, "static_permittivity_tensor": [[18.3, 0, 0], [0, 18.3, 0], [0, 0, 18.3]], "electronic_permittivity_tensor": [[4.35, 0, 0], [0, 4.35, 0], [0, 0, 4.35]], "born_charges_e": [{"site": "Ba", "mean": 2.74}, {"site": "Sn", "mean": 4.44}, {"site": "O", "mean": -2.39, "tensor": [[-3.35, 0, 0], [0, -1.92, 0], [0, 0, -1.92]]}], "infrared_active_frequencies_cm-1": [132, 247, 615], "permittivity_that_each_adds": [4.86, 8.09, 1.02], "other_optical_frequencies_cm-1": [230], "highest_polar_longitudinal_frequency_cm-1": 710}, "measured": ["The measured electronic permittivity is about 4.3, for light of 0.75 eV, at room temperature, by spectroscopic ellipsometry, on a single crystal (Luo et al., arXiv:1204.4657, 2012).", "Measured: electronic permittivity 3.3 (cubic perovskite, single crystal).", "Measured: electronic permittivity 4.3 (cubic perovskite, single crystal, 300 K, spectroscopic ellipsometry).", "Measured: electronic permittivity 3.39 (cubic perovskite, single crystal, melt-grown, ellipsometry).", "Measured: highest zone-centre phonon 723 cm⁻¹ (cubic perovskite, single crystal, LO3 mode, flux-grown, far-IR spectroscopy).", "Measured: refractive index 1.94 (cubic perovskite, single crystal, at 1000 nm).", "Measured: refractive index 2.35 (single crystal, at 355 nm, melt-grown, ellipsometry).", "Measured: refractive index 1.94 (single crystal, at 1000 nm, melt-grown).", "Measured: static permittivity 18 (perovskite, 298 K).", "Measured: static permittivity 18 (298 K, at 2.5 MHz).", "Measured: static permittivity 20 (perovskite, ceramic, 293 K, at 1 MHz)."], "structure": {"cell": {"a": 4.131}, "sites": [["Ba", "1a", 0, 0, 0], ["Sn", "1b", 0.5, 0.5, 0.5], ["O", "3c", 0, 0.5, 0.5]], "relaxed_in": "r²SCAN", "starting_structure": "a calculated one from the Open Quantum Materials Database"}, "ground_state": {"method": "r²SCAN", "program": "dft", "energy_above_hull_meV_per_atom": 0, "magnetic_order": "none"}, "notes_on_the_results": {"notes": ["Of the 14.0 that the ions add to the mean permittivity, 8.09 comes from the vibration at 247 cm⁻¹ (kinetic energy 74% O and 26% Sn) and 4.86 from that at 132 cm⁻¹ (55% Ba, 30% Sn and 15% O). The polar vibrations' mean frequency, weighted by what each adds and taken over inverse squares, is 183 cm⁻¹.", "The lowest optical vibration's kinetic energy is 55% Ba, 30% Sn and 15% O, and the highest one's 95% O.", "The structure's symmetry forbids piezoelectricity.", "The remaining notes are on the crystal's structure and ground state.", "The crystal's relaxation began in space group I4/mcm with 10 atoms in the primitive cell, and ended within 0.03 Å of the higher symmetry of space group Pm-3m."]}, "run_times": {"this_property": ["r²SCAN DFPT Γ-point phonons, permittivity and Born charges with their ground state (5 atoms, 256 k-points, further k-points of its own for the field's response): 36 s on 4 vCPUs (AMD EPYC)."]}}